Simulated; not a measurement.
{"formula": "ScVO4", "space_group": "I4_1/a", "property": "electric field gradients and quadrupole couplings", "method": {"name": "r²SCAN", "program": "dft", "known_error": "In our tests on 74 crystals, 83 quadrupole couplings of various elements lay typically 10% from the measured ones, and within 25% four times in five, though small ones can be far off."}, "notes": ["The gradients are for atoms at rest. Vzz is the tensor's principal value of largest size. A coupling is the size of eQVzz/h, for the isotope's tabulated quadrupole moment Q (Stone, IAEA, INDC(NDS)-0833, 2021).", "The remaining notes are on the crystal's structure and ground state.", "In our tests on thirteen oxides of pentavalent V, the gap in r²SCAN was from 13% narrower than the measured one to 30% wider, and more often wider."], "structure": {"origin_choice": 2, "cell": {"a": 4.851, "c": 10.622}, "sites": [["Sc", "4a", 0, 0.25, 0.125], ["V", "4b", 0, 0.25, 0.625], ["O", "16f", 0.1618, 0.0111, 0.2929]], "relaxed_in": "r²SCAN", "starting_structure": "a calculated one from the Open Quantum Materials Database"}, "values": {"sites": {"Sc": {"Vzz_1e21_V_per_m2": -0.6, "asymmetry": 0.0, "isotope": "45Sc", "quadrupole_coupling_size_MHz": 3.19, "highest_NQR_line_MHz": 0.685}, "V": {"Vzz_1e21_V_per_m2": 6.66, "asymmetry": 0.0, "Vzz_axis": "along c", "isotope": "51V", "quadrupole_coupling_size_MHz": 8.37, "highest_NQR_line_MHz": 1.79}, "O": {"Vzz_1e21_V_per_m2": 3.18, "asymmetry": 0.73, "isotope": "17O", "quadrupole_coupling_size_MHz": 1.97, "highest_NQR_line_MHz": 0.545}}}, "ground_state": {"method": "r²SCAN", "program": "dft", "energy_above_hull_meV_per_atom": 24, "magnetic_order": "none"}, "notes_on_the_results": {"notes": ["By Löwdin's projections, V's d orbitals hold 3.21 electrons, and dxy + dx²−y² − (dxz + dyz)/2 − dz² is +0.11, with z along the axis of Vzz. These counts move charge from anions to cations, so they compare only between sites with like neighbours, and to about 0.03 electron. A positive imbalance makes Vzz more positive, but uneven p orbitals, which aren't counted, often outweigh it.", "The remaining notes are on the crystal's structure and ground state.", "The crystal lies 24 meV per atom above another structure of this formula, a measured one (COD 4501809) in space group I4_1/amd."]}, "run_times": {"this_property": ["r²SCAN single point with electric field gradients (12 atoms, 288 k-points): 23 s on 4 vCPUs (Intel Xeon).", "r²SCAN single point (12 atoms, 288 k-points): 13 s on 4 vCPUs (AMD EPYC).", "Together these used 2.4 vCPU-minutes."]}}